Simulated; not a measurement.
{"formula": "TiRhPdZn", "space_group": "I-4m2", "property": "Bader charges", "method": {"name": "r²SCAN, with Bader's analysis of the density", "program": "our DFT code", "known_error": "In our tests on over 100 crystals, our DFT code's and VASP's mean charges of an element differed by 0.01 e in the median, and by about 0.3 e at most, in perchlorates, where our DFT code's match a calculation with all the electrons."}, "notes": ["A Bader charge is not an oxidation state: in a salt it's usually smaller, and in an alloy it also counts how the atoms share the space.", "Our own script averages the atoms' charges, and gives any maximum of the density on a bond between two like atoms of a non-metal or metalloid to those atoms.", "Electrons between the atoms, as in an electride, count as an atom's unless the density has a maximum there."], "structure": {"cell": {"a": 4.054, "c": 6.91}, "sites": [["Ti", "2a", 0, 0, 0], ["Rh", "2c", 0, 0.5, 0.25], ["Pd", "2d", 0, 0.5, 0.75], ["Zn", "2b", 0, 0, 0.5]], "relaxed_in": "r²SCAN", "starting_structure": "a calculated one from the Alexandria database"}, "values": {"mean_charges_e": {"Ti": 1.53, "Rh": -0.93, "Pd": -0.82, "Zn": 0.22}, "mean_basin_volumes_Å3": {"Ti": 9.4, "Rh": 18.1, "Pd": 17.5, "Zn": 11.8}}, "ground_state": {"method": "r²SCAN", "program": "our DFT code", "energy_above_hull_meV_per_atom": 19, "magnetic_order": "none"}, "run_times": {"this_property": ["Our DFT code, r²SCAN single point with Bader charges (4 atoms, 3,888 k-points): 28 s on 4 vCPUs (AMD EPYC)."]}}